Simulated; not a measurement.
{"formula": "Sr4Pd2Au", "space_group": "Cm", "property": "Bader charges", "method": {"name": "r²SCAN, with Bader's analysis of the density", "program": "our DFT code", "known_error": "In our tests on over 100 crystals, our DFT code's and VASP's mean charges of an element differed by 0.01 e in the median, and by about 0.3 e at most, in perchlorates, where our DFT code's match a calculation with all the electrons."}, "notes": ["Sites are numbered by element in the order of the structure's list, and are given only where an element's atoms differ by 0.05 e or more.", "A Bader charge is not an oxidation state: in a salt it's usually smaller, and in an alloy it also counts how the atoms share the space.", "Our own script averages the atoms' charges, and gives any maximum of the density on a bond between two like atoms of a non-metal or metalloid to those atoms.", "Electrons between the atoms, as in an electride, count as an atom's unless the density has a maximum there.", "The values leave out spin–orbit coupling."], "values": {"mean_charges_e": {"Sr": 1.21, "Pd": -1.64, "Au": -1.57}, "charges_of_unlike_sites_e": {"Sr1": 1.22, "Sr2": 1.19, "Sr3": 1.22, "Sr4": 1.2, "Sr5": 1.29, "Sr6": 1.15, "Pd1": -1.93, "Pd2": -1.47, "Pd3": -1.59, "Au1": -1.76, "Au2": -1.38}, "mean_basin_volumes_Å3": {"Sr": 24.8, "Pd": 40.2, "Au": 43.7}}, "structure": {"cell": {"a": 12.243, "b": 9.331, "c": 8.274, "beta": 109.21}, "sites": [["Sr", "2a", 0, 0, 0], ["Sr", "2a", 0.0074, 0, 0.5146], ["Sr", "2a", 0.4942, 0, -0.0004], ["Sr", "2a", 0.504, 0, 0.5115], ["Sr", "4b", 0.2244, 0.2439, 0.8672], ["Sr", "4b", 0.2409, 0.242, 0.3715], ["Pd", "2a", 0.2799, 0, 0.144], ["Pd", "2a", 0.291, 0, 0.6484], ["Pd", "4b", 0.4406, 0.2501, 0.7241], ["Au", "2a", 0.7828, 0, 0.1461], ["Au", "2a", 0.7881, 0, 0.6472]], "relaxed_in": "r²SCAN", "starting_structure": "a calculated one from the Alexandria database"}, "ground_state": {"method": "r²SCAN", "program": "our DFT code", "energy_above_hull_meV_per_atom": 20, "magnetic_order": "none"}, "run_times": {"this_property": ["Our DFT code, r²SCAN single point with Bader charges (14 atoms, 243 k-points): 52 s on 16 vCPUs (AMD EPYC)."]}}